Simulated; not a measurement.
{"formula": "TlS3Br", "space_group": "P-1", "property": "orbital make-up of the electronic states", "method": {"name": "r²SCAN+rVV10, with Löwdin's projections of the states", "program": "our DFT code", "known_error": "In our tests on 61 crystals, our DFT code and VASP agreed within 0.05 eV on a centre and 1 point on a share nine times in ten, but another choice of orbitals often changes a share by 10 to 60% of itself, and typically moves a centre by 0.1 eV, or by 0.3 for an early metal's d and 0.7 for a metal's p."}, "notes": ["Our DFT code projects the states on free atoms' orbitals, made orthogonal by Löwdin's method, and our own script averages over energy, so counts and shares are approximate.", "A shell's centre is the mean energy of the middle 80% of its filled states, over all its element's atoms, and its marks are the means around their 10% and 90% points. Its count includes its share of the bonds, so a formally empty shell has one too.", "Energies are from the valence-band top, and states are counted down to −17 eV. A shell may have gaps between its marks, so its centre is a mean and needn't be a level. Weight in a distant band can pull a mark far out, and the centre too.", "The shares of the highest filled and the lowest empty state are means over any states that are degenerate with them. Those within 0.3 eV can differ, since a flatter band nearby can outweigh that state.", "The rest of the states lies in shells that aren't named, such as most elements' outer s, or in no orbital, as between the atoms.", "These states are calculated without spin–orbit coupling, which would split Br 4p and Tl 6p.", "The remaining notes are on the crystal's structure and ground state.", "Without spin–orbit coupling, the gap in r²SCAN+rVV10 of a halide of Tl or Pb is typically about 10% too narrow."], "caution": "The crystal's structure or ground state is in some doubt; see the notes after the results.", "values": {"filled_shells": {"Tl 6s": {"electrons_per_atom": 1.9, "centre_eV": -3.56, "lower_mark_eV": -5.1, "upper_mark_eV": -0.4}, "Tl 6p": {"electrons_per_atom": 0.9, "centre_eV": null, "lower_mark_eV": null, "upper_mark_eV": -1.0}, "S 3p": {"electrons_per_atom": 4.0, "centre_eV": null, "lower_mark_eV": null, "upper_mark_eV": -1.1}, "Br 4p": {"electrons_per_atom": 5.4, "centre_eV": -1.66, "lower_mark_eV": -3.8, "upper_mark_eV": -0.5}}, "shares_within_0.3_eV_of_the_valence_band_top_percent": {"Br 4p": 58, "Tl 6s": 31, "Tl 6p": 6, "S 3p": 5, "the rest": 2}, "shares_within_0.3_eV_of_the_conduction_band_bottom_percent": {"S 3p": 72, "Tl 6p": 2, "Br 4p": 1, "the rest": 24}, "shares_of_the_highest_filled_state_percent": {"Br 4p": 61, "Tl 6s": 31, "Tl 6p": 5, "S 3p": 2, "the rest": 1}, "shares_of_the_lowest_empty_state_percent": {"S 3p": 73, "Tl 6p": 2, "the rest": 25}}, "structure": {"cell": {"a": 4.392, "b": 4.667, "c": 14.084, "alpha": 95.44, "beta": 82.48, "gamma": 90.75}, "sites": [["Tl", "2i", 0.2984, 0.2124, 0.3699], ["S", "2i", 0.2335, 0.6535, 0.0796], ["S", "2i", 0.1201, 1.0691, 0.8637], ["S", "2i", 0.5232, 0.6634, 0.1846], ["Br", "2i", 0.2099, 0.2734, 0.5935]], "relaxed_in": "r²SCAN+rVV10", "starting_structure": "a calculated one from the Alexandria database"}, "ground_state": {"method": "r²SCAN+rVV10", "program": "our DFT code", "energy_above_hull_meV_per_atom": 35, "magnetic_order": "none"}, "notes_on_the_results": {"notes": ["Part of Tl 6p lies far down, among the s bands, which pull its lower mark down to −14.0 eV, and can pull its centre too, which comes out at −4.03 eV, so neither is given as a value.", "Part of S 3p lies far down, among the s bands, which pull its lower mark down to −9.0 eV, and can pull its centre too, which comes out at −3.91 eV, so neither is given as a value.", "The remaining notes are on the crystal's structure and ground state.", "The crystal's relaxation moved far from the starting structure."]}, "run_times": {"this_property": ["Our DFT code, r²SCAN+rVV10 single point with density of states (10 atoms, 108 k-points, 624-point k-mesh for the density of states): 34 s on 16 vCPUs (Intel Xeon)."]}}